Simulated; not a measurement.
{"formula": "Ni2ZrSn", "space_group": "Fm-3m", "property": "sound speeds, the Debye temperature, and rough estimates of the thermal conductivity", "method": {"name": "Christoffel's equation for sound, starting from the crystal as relaxed in PBE+D3", "program": "dft", "run_in": "PBE+D3", "by_quantity": ["Debye temperature, longitudinal speed of sound, transverse speed of sound: PBE+D3, from the elastic constants"], "in_general": "The elastic constants, from strained cells in the ground state's own method, give the speeds and the Debye temperature. Cahill's model gives the conductivity of a glass, and Slack's formula a rough one for the crystal, with no scattering calculated and the anharmonicity guessed from Poisson's ratio. In our test on 51 measured crystals, with r²SCAN's elastic constants, Slack's was typically off by a factor of 2.6, either way. The ground state's own program gives the stresses. Our own scripts fit the elastic constants to them, and apply the published formulas."}, "structure": {"cell": {"a": 6.242}, "sites": [["Ni", "8c", 0.25, 0.25, 0.25], ["Zr", "4a", 0, 0, 0], ["Sn", "4b", 0.5, 0.5, 0.5]], "relaxed_in": "PBE+D3", "starting_structure": "a measured one from the Crystallography Open Database"}, "values": {"longitudinal_sound_speed_of_a_polycrystal_in_km/s": 5.08, "shear_sound_speed_of_a_polycrystal_in_km/s": 2.44, "Debye_mean_of_the_sound_speeds_in_km/s": 2.7, "highest_sound_speed_in_any_direction_in_km/s": 5.45, "lowest_sound_speed_in_any_direction_in_km/s": 1.8, "acoustic_impedance_of_a_polycrystal_in_MRayl": 45.4, "Debye_temperature_from_the_elastic_constants_in_K": 325, "least_lattice_thermal_conductivity_at_300_K_by_Cahill's_model_in_W/(m_K)": 0.82, "lattice_thermal_conductivity_at_300_K_by_Slack's_formula_in_W/(m_K)": null}, "notes_on_the_results": {"notes": ["Sound, from the elastic constants by the DFT code's PBE+D3: in a polycrystal 5.08 km/s lengthwise and 2.44 in shear, from a bulk modulus of 160 GPa, a shear modulus of 53.1 GPa and a density of 8.94 g/cm³. Its acoustic impedance is 45.4 MRayl.", "The three waves' speeds in km/s are 4.71, 2.98 and 2.98 along a. Over all directions they range from 1.80 to 5.45.", "Debye temperature: 325 K, from a mean speed of 2.70 km/s, which is over the single crystal's directions and weights the slowest waves most.", "Cahill's model gives 0.82 W/(m K) at 300 K for the conductivity that its lattice would have as a glass, which is roughly the least that it could have.", "In PBE+D3 it is a metal, whose electrons carry and scatter heat, so Slack's estimate is left out."]}, "run_times": {"this_calculation": ["PBE+D3 relaxation in a fixed cell for the elastic constants, 2 runs (4 atoms, 17×17×17 k-mesh, 3 steps): 25 to 29 s each on 16 vCPUs."]}}